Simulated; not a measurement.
{"material": "amorphous Sb₂₅Ga₁₆Te₅₃Se₆", "family": "selector and phase-change alloys", "design": {"base": "Te", "second": "Se", "second_percent": 6, "third": "Ga", "third_percent": 16, "fourth": "Sb", "fourth_percent": 25}, "nominal_atomic_percent": {"Ga": 16.0, "Sb": 25.0, "Se": 6.0, "Te": 53.0}, "method": "A learned potential (a NEP) cooled 6 melts of about 100 atoms (starting temperature 1200 K) at 0.7 K/ps, under 0.3 GPa, and another, PET-MAD, annealed them. r²SCAN+rVV10 then relaxed each glass's atoms and volume at 0 K. The melts were cooled under a load, which was chosen to bring six trial glasses near their measured densities. So fast a quench leaves more disorder than a real glass has, and the composition may really crystallise or unmix. VASP then calculated the cells in r²SCAN+rVV10 at one k-point, without spin. A cell counts as relaxed if no force is over 0.15 eV/Å. A learned potential proposes how the ions follow a strain or a field, and directions in which it slides are pinned. That can leave one cell's modulus a fifth too high. The moduli are Voigt's averages, an upper bound. Neighbours are counted within 0.4 Å of the sum of their covalent radii but not across four-membered rings, and their means are over the atoms. The mean bond length averages each kind of bond's median. The formation energy is from the elements' crystals and molecules, whose runs had their own cutoff and k-meshes, with no correction. The electrons' responses are plain r²SCAN's. The spectrum is of independent electrons on a finer mesh, with the empty bands raised by HSE06's shift. Tauc's line is fitted where α is 100,000 to 400,000 per cm. The index is at 1550 nm, from that spectrum alone. The index leaves out the defects' absorption, below the Tauc gap or under 0.25 eV in r²SCAN. A nearly gapless cell's index can be a fifth from the others'.", "check_against_measurements": {"summary": "Against measurements on chalcogenide films and glasses, this method's mean error, and its root-mean-square error in a change, were: density 3% low and 4% (32 cases, and 1 with no value); Young's modulus 14% low and 20% (32 cases); index 7% high and 11% (18 cases); dielectric constant κ 4% high and 24% (8 cases, and 2 with no value); Tauc gap 22% low and 29% (27 cases). Over amorphous materials of all sorts, they were 1% high and 2% for 50 bond lengths, and 1% high and 13% for 53 coordination numbers. Between like materials the Tauc gap did no better than predicting no change. There were too few cases to judge dielectric constant κ. No formation energy or thermal conductivity was compared.", "properties": {"density": {"bar": "met", "least_change_taken_as_resolved": "10%"}, "Young's modulus": {"bar": "missed, with an error in a change of 20%, against a bar of 13% and 44% for predicting no change", "least_change_taken_as_resolved": "22%"}, "refractive index": {"bar": "missed, with an error in a change of 11%, against a bar of 3.5% and 22% for predicting no change", "least_change_taken_as_resolved": "13%"}, "mean bond length": {"bar": "missed, with an error in a change of 2.7% among films, against a bar of 2% and 22% for predicting no change", "least_change_taken_as_resolved": "4%"}, "mean coordination number": {"bar": "missed, with an error in a change of 13% (15% among films), against a bar of 10% and 69% for predicting no change", "least_change_taken_as_resolved": "17%"}}, "failed": {"Tauc gap, between like materials": "an error in a change of 29%, against a bar of 9% and 24% for predicting no change"}}, "remarks": ["Tauc's line is fitted to the cells' mean r²SCAN spectrum of independent electrons, raised by that much, where α is 100,000 to 400,000 cm⁻¹."], "density_g_per_cm3": {"mean": 5.59, "standard_error": 0.015, "cells": 6}, "youngs_modulus_gpa": {"mean": 22.475, "standard_error": 1.246, "cells": 6}, "refractive_index": {"mean": 4.189, "standard_error": 0.092, "cells": 4}, "static_dielectric_constant": {"mean": 30.568, "standard_error": 0.645, "cells": 2}, "tauc_gap_ev": {"mean": 0.832, "standard_error": 0.036, "cells": 4}, "mean_coordination": {"mean": 2.823, "standard_error": 0.017, "cells": 6}, "mean_bond_length_angstrom": {"mean": 2.764, "standard_error": 0.005, "cells": 6}, "formation_energy_ev_per_atom": {"mean": -0.143, "standard_error": 0.003, "cells": 6}, "reuss_lower_bound_on_youngs_modulus_gpa": 18.707, "neighbours": {"Ga": {"Sb": {"number": 0.031, "median_distance_angstrom": 2.685}, "Se": {"number": 0.677, "median_distance_angstrom": 2.431}, "Te": {"number": 3.281, "median_distance_angstrom": 2.65}}, "Sb": {"Ga": {"number": 0.02, "median_distance_angstrom": 2.685}, "Sb": {"number": 0.44, "median_distance_angstrom": 2.952}, "Se": {"number": 0.14, "median_distance_angstrom": 2.667}, "Te": {"number": 2.547, "median_distance_angstrom": 2.896}}, "Se": {"Ga": {"number": 1.806, "median_distance_angstrom": 2.431}, "Sb": {"number": 0.583, "median_distance_angstrom": 2.667}}, "Te": {"Ga": {"number": 0.991, "median_distance_angstrom": 2.65}, "Sb": {"number": 1.201, "median_distance_angstrom": 2.896}, "Te": {"number": 0.176, "median_distance_angstrom": 2.865}}}, "spectrum": {"note": "Near and below the gap it includes the defect states that so fast a quench leaves.", "photon_energy_ev": [0.3, 0.8, 1.3, 1.8, 2.3, 2.8, 3.3, 3.8], "epsilon_2": [0.0, 1.025, 5.979, 12.767, 16.655, 17.446, 16.068, 13.35]}, "notes_on_the_results": {"remarks": ["Cell 3 gave no response to a field. Its Born charges missed their sum rule by over 0.1 e an atom, as a stalled run's can, and it is left out.", "Cell 4 gave no response to a field. Its Born charges missed their sum rule by over 0.1 e an atom, as a stalled run's can, and it is left out.", "HSE06's highest filled and lowest empty levels at Γ, which may be a defect's, lie 1.12, 0.60, 0.61, 0.97 eV apart in the cells. It puts the six levels on each side of the gap 0.30 eV further apart, on average, than r²SCAN does.", "The cells' own indices are 3.968, 4.269, 4.394, 4.113, and those cells' mean density is 5.601 g/cm³."]}, "run_times": ["melt and quench on a learned NEP in LAMMPS, and an anneal on PET-MAD-S 1.6, 6 runs (98 to 102 atoms): 879 to 1,338 s each on 4 vCPUs (AMD EPYC).", "r²SCAN+rVV10 relaxation in VASP, 6 runs (98 to 102 atoms): 600 to 1,342 s each on 16 vCPUs (AMD EPYC, Intel Xeon).", "r²SCAN response to a field in VASP, 4 runs (98 to 102 atoms): 2,327 to 5,913 s each on 16 vCPUs (AMD EPYC, Intel Xeon).", "r²SCAN+rVV10 force constants in VASP, 2 runs (98 to 102 atoms): 559 to 747 s each on 16 vCPUs (AMD EPYC, Intel Xeon).", "r²SCAN+rVV10 elastic constants in VASP, 6 runs (98 to 102 atoms): 768 to 1,724 s each on 16 vCPUs (AMD EPYC).", "HSE06 levels in VASP, 4 runs (98 to 102 atoms): 187 to 284 s each on 16 vCPUs (AMD EPYC, Intel Xeon).", "r²SCAN optical spectrum in VASP, 4 runs (98 to 102 atoms): 361 to 578 s each on 16 vCPUs (AMD EPYC, Intel Xeon)."]}